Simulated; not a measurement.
{"property": "adsorption energy beyond DFT", "adsorbate": "HNMe2", "adsorbate_name": "dimethylamine", "adsorbate_formula": "C2H7N", "surface": "a free monolayer of MoS₂", "series": ["Adsorption of ammonia and the methylamines on a free monolayer of MoS₂, changing the number of methyl groups", "Adsorption of the secondary amines on a free monolayer of MoS₂, changing the alkyl groups", "Adsorption of HNMe2 on layered materials, changing the material"], "definition": "The energy of the slab with one adsorbate, less those of the relaxed clean slab and the free adsorbate, so that a negative one means binding. It has no zero-point, thermal or spin–orbit term.", "slab": "The sheet has the bulk crystal's lattice, and one atom is held so that it can't drift. Its cell has 32 S and 16 Mo, and one adsorbate on one side, which is 0.72 per nm².", "structures": "A value beyond DFT is from single points on r²SCAN+rVV10's lattice and structures, and not at its own minimum. The structure with the adsorbate is the lowest found in which it stays whole, from poses that learned potentials proposed. No atom of it is within bonding distance of the surface, and it has no ordinary hydrogen bond.", "methods": {"RPA": "Exact exchange and the RPA's correlation on PBEsol's orbitals, with PAW, cutoffs of 570 eV for the orbitals and 200 eV for the response, and the DFT code's own corrections for that cutoff and for the mesh. It takes the whole slab, without spin, in a cell 18 Å high, with the k-point (0.5, 0.5), and the free adsorbate in a box. rSE adds renormalised single excitations.", "the functionals": "Plane-wave PAW DFT, with a dipole correction and Gaussian smearing of 0.01 eV, extrapolated to none. r²SCAN+rVV10 relaxed the slabs at a cutoff of 570 eV with a shifted 2×2 mesh. rev-vdW-DF2, RPBE-D3, HSE06-D3 and ωB97M-V are self-consistent single points on those structures, at 510 eV (570 for ωB97M-V). D3 is the dftd3 library's, with zero damping for RPBE and Becke–Johnson damping for HSE06. The free adsorbate is in a box, at Γ, relaxed from a conformer that the learned potential OrbMol chose. The DFT code's cutoffs are the middle of a smooth edge, and its single points have its search for lower electronic states. The slab's runs have no spin, and that with the adsorbate was tested for a magnetic state."}, "known_errors": {"beyond DFT": "This sort of face and adsorbate is unchecked against measurements. In 76 adsorptions on covalent faces, mostly weak ones (with a median of 0.4 eV), correcting a cluster to CCSD(T) moved RPA+rSE by 0.03 eV (6%) on average, and the RPA alone lay 0.09 eV (17%) from the result. In tests of convergence alone, a finer mesh or a higher response cutoff moved the RPA by 0.01 eV (1%) on average.", "the functionals": "Against 9 measured energies of hydrocarbons, N₂ and CO on graphite or graphene, r²SCAN+rVV10 passed our check. It missed them by 0.01 eV on average (3% of their mean), and changes between like cases by 0.02 eV (7%). The other methods' errors in the energies were 6% in rev-vdW-DF2 and 6% in RPBE-D3. No other layered crystal was checked, so this case counts as unchecked. In 76 adsorptions of molecules on silicon and, less often, its oxide and nitride, mostly weak ones, the mean differences from our values corrected to CCSD(T) were 8% (0.05 eV) for r²SCAN+rVV10, 10% for rev-vdW-DF2, 12% for ωB97M-V, 15% for RPBE-D3 and 17% for HSE06-D3. In 70 random cases, two searches that were at least as thorough as this one differed by over 0.05 eV in five (by up to 1.2 eV, or about 50%), and in a sixth only one of them found a minimum with the molecule whole. So a lower structure is missed in a few per cent or more. In 25 cases, 1.3 to 2 times the area moved the energy by 0.02 eV on average (1%), and 0.19 at most. In 27 cases on nine crystalline faces, a slab half as thick again moved it by 0.01 eV on average (1%) and 0.08 at most, but on rutile TiO₂(110) the thickness moved it by up to 0.3 eV (12%)."}, "adsorption_energy_eV": {"RPA+rSE": -0.44, "RPA": -0.27, "r²SCAN+rVV10": -0.39, "rev-vdW-DF2": -0.39, "RPBE-D3": -0.39, "HSE06-D3": -0.46, "ωB97M-V": -0.43}, "agreement": "All the methods agree on the sign.", "parts_of_RPA+rSE_eV": {"without_correlation": 0.51, "RPA_correlation": -0.78, "single_excitations": -0.17}, "structure": {"about": "In Å, from the slab's nearest atom, with z along the outward normal.", "cell_ang": [[12.693, 0.0, 0.0], [-6.346, 10.992, 0.0], [0.0, 0.0, 24.0]], "adsorbate": ["C -2.84 -1.59 3.17", "N -1.70 -0.85 2.64", "C -1.62 0.50 3.16", "H -2.83 -2.61 2.78", "H -2.86 -1.63 4.27", "H -3.76 -1.11 2.83", "H -0.84 -1.36 2.83", "H -0.72 0.99 2.79", "H -1.60 0.54 4.26", "H -2.48 1.07 2.82"], "nearest_atoms_of_the_slab": ["S 0.00 0.00 0.00", "S -1.59 -2.75 0.00", "S -3.18 0.00 0.00", "S -4.77 -2.75 0.00", "S -1.59 2.75 0.00", "S 1.58 -2.75 0.00", "S -6.35 0.00 0.00", "S -4.77 2.74 0.00", "S 1.58 2.75 0.00", "S -3.18 -5.50 0.00"]}, "run_times": ["the RPA on PBEsol's orbitals, in the DFT code, 2 runs (48 to 58 atoms): 41 to 45 s each on one H200.", "the RPA on PBEsol's orbitals, for the free adsorbate, in the DFT code (10 atoms): 26 s on one H100."]}